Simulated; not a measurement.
{"formula": "Ca4ZnCoSi4O14", "space_group": "P-4", "property": "dielectric response", "method": {"name": "r²SCAN+U (U = 2.3 eV on Co) finite displacements for the vibrations and the Born charges, by forces and Berry phases, and HSE06 perturbation theory for the electronic permittivity, at 0 K, in its magnetic order", "program": "dft", "known_error": "In our tests of this method on magnetic insulators in which HSE06 gave a value, most of them with a U, the electronic permittivity was typically 5% from the measured one (12 crystals, whose mean errors reached 10%), and the static one typically 7% (15, many measured at room temperature, whose mean errors reached 21%)."}, "notes": ["Perturbation theory here doesn't take r²SCAN with spin, so the electronic permittivity is HSE06's, on the same structure.", "The indices and the reflectance, at normal incidence, hold well below the gap and above the vibrations, and the polarisability is by Clausius and Mossotti's relation. A single permittivity is a mean over directions, and the single index and the reflectance follow from the mean electronic permittivity. The principal indices are listed lowest first, and the birefringence is their spread.", "Tensors have x along a and y in the plane of a and b, and a Born tensor is that of the atom at its site's listed position, with a row for each direction of the field. An element's sites are numbered in the structure's order.", "The listed frequencies are harmonic, at Γ and transverse, with each degenerate set given once. Stability away from Γ wasn't calculated.", "The static permittivity is for a cell that keeps its shape, so it leaves out any part from a piezoelectric strain.", "The remaining notes are on the crystal's structure and ground state.", "In our tests on oxides, the gap in r²SCAN with a U missed measured ones by 0.5 eV on average, and was about as often too wide as too narrow.", "r²SCAN+U can choose the wrong magnetic order, or give one to a crystal that really has none."], "caution": "The crystal's structure or ground state is in some doubt; see the notes after the results.", "values": {"static_permittivity": 11.0, "electronic_permittivity": 2.81, "ionic_permittivity": 8.17, "refractive_index": 1.68, "principal_refractive_indices": [1.666, 1.681, 1.681], "birefringence": 0.015, "reflectance_below_the_gap": 0.064, "electronic_polarisability_Å3_per_formula_unit": 27.4, "static_permittivity_tensor": [[12.9, 0, 0], [0, 12.9, 0], [0, 0, 7.24]], "electronic_permittivity_tensor": [[2.83, 0, 0], [0, 2.83, 0], [0, 0, 2.77]], "born_charges_e": [{"site": "Ca", "mean": 2.44, "tensor": [[2.41, -0.18, -0.14], [-0.17, 2.36, 0.11], [-0.12, 0.11, 2.54]]}, {"site": "Zn", "mean": 2.01, "tensor": [[2.2, -0.02, 0], [0.02, 2.2, 0], [0, 0, 1.65]]}, {"site": "Co", "mean": 2.04, "tensor": [[2.25, 0, 0], [0, 2.25, 0], [0, 0, 1.6]]}, {"site": "Si", "mean": 2.89, "tensor": [[2.96, 0, -0.02], [-0.03, 2.88, 0], [0.03, 0, 2.84]]}, {"site": "O1", "mean": -1.94, "tensor": [[-2.17, -0.77, 0], [-0.73, -2.11, 0], [0, 0, -1.54]]}, {"site": "O2", "mean": -1.81, "tensor": [[-1.7, 0.23, 0.07], [0.27, -2.11, 0.09], [0.08, -0.02, -1.62]]}, {"site": "O3", "mean": -1.75, "tensor": [[-1.56, -0.08, -0.04], [-0.07, -1.52, -0.05], [-0.02, -0.02, -2.19]]}, {"site": "O4", "mean": -1.81, "tensor": [[-2.17, 0.33, 0.04], [0.27, -1.65, 0.11], [-0.05, 0.11, -1.61]]}], "infrared_active_frequencies_cm-1": [66, 82, 120, 131, 137, 159, 160, 160, 172, 196, 199, 249, 258, 266, 271, 285, 311, 336, 369, 428, 452, 470, 478, 484, 534, 594, 612, 672, 841, 907, 912, 913, 980, 1016, 1026], "permittivity_that_each_adds": [0.34, 0.0, 3.88, 0.0, 0.04, 0.18, 0.0, 0.52, 0.37, 0.22, 0.04, 0.0, 0.27, 0.12, 0.37, 0.45, 0.01, 0.09, 0.07, 0.0, 0.61, 0.01, 0.01, 0.0, 0.0, 0.0, 0.1, 0.0, 0.09, 0.01, 0.2, 0.0, 0.04, 0.12, 0.02], "other_optical_frequencies_cm-1": [49, 127, 195, 211, 216, 246, 265, 306, 447, 473, 502, 613, 657, 908, 991, 1014], "highest_polar_longitudinal_frequency_cm-1": 1091}, "structure": {"cell": {"a": 7.821, "c": 4.997}, "sites": [["Ca", "4h", 0.1682, 0.3311, 0.4977], ["Zn", "1a", 0, 0, 0], ["Co", "1c", 0.5, 0.5, 0], ["Si", "4h", 0.1403, 0.6414, 0.9321], ["O", "2g", 0, 0.5, 0.8157], ["O", "4h", 0.0807, 0.8148, 0.7785], ["O", "4h", 0.1424, 0.6419, 0.2517], ["O", "4h", 0.3137, 0.5834, 0.7768]], "relaxed_in": "r²SCAN+U (U = 2.3 eV on Co)", "starting_structure": "a calculated one from the Alexandria database"}, "ground_state": {"method": "r²SCAN+U", "program": "dft", "energy_above_hull_meV_per_atom": 11, "magnetic_order": "ferromagnetic", "kind_of_order_is_decided_in_this_method": false}, "notes_on_the_results": {"notes": ["Of the 8.17 that the ions add to the mean permittivity, 3.88 comes from the vibration at 120 cm⁻¹ (kinetic energy 40% Ca and 37% O). The lowest vibration that adds 0.1 or more is at 66 cm⁻¹ (50% O and 25% Ca), and adds 0.34. The polar vibrations' mean frequency, weighted by what each adds and taken over inverse squares, is 140 cm⁻¹.", "The lowest optical vibration's kinetic energy is 48% O and 47% Ca, and the highest one's 73% O and 27% Si.", "For comparison, the crystal was relaxed again and calculated wholly in PBEsol, with a U of 3.32 eV on Co. Its volume there is 0.7% smaller. Its gap on the k-mesh is then 3.13 eV. That gives a mean electronic permittivity of 3.15 and a static one of 12.4, with the lowest vibration at 24 cm⁻¹. That relaxation, and any run in PBEsol with phonons or Berry phases, count in this record's times, but not in its values.", "The remaining notes are on the crystal's structure and ground state.", "The magnetic order is undecided, since the lowest states are too close to rank with confidence."]}, "run_times": {"this_property": ["r²SCAN+U finite-difference Γ-point phonons with their ground state (24 atoms, 45 k-points, spin-polarised): 11 min on 16 vCPUs (Intel Xeon).", "r²SCAN+U single point with Berry-phase polarisation (24 atoms, 45 k-points, spin-polarised): 22 s on 4 vCPUs (Intel Xeon).", "r²SCAN+U single point with Berry-phase polarisation, 37 runs (24 atoms, 45 k-points, spin-polarised): 12 to 55 s each on 16 vCPUs, summing to 16 min.", "HSE06 single point (24 atoms, 8 k-points, spin-polarised): 2.6 min on 16 vCPUs (Intel Xeon).", "HSE06 DFPT permittivity and Born charges with their ground state (24 atoms, 8 k-points, further k-points of its own for the field's response, spin-polarised): 8.8 min on 16 vCPUs (Intel Xeon).", "PBEsol+U single point, 4 runs (24 atoms, spin-polarised): from 7 s (16 k-points, light settings) to 13 s (45 k-points) on 4 vCPUs (AMD EPYC), summing to 41 s.", "PBEsol+U single point (24 atoms, 128 k-points, spin-polarised): 17 s on 16 vCPUs (AMD EPYC).", "PBEsol+U search for the lowest filling of the orbitals, 2 runs (24 atoms, 8 k-points, spin-polarised, light settings): 8 s each on 4 vCPUs (AMD EPYC).", "PBEsol+U relaxation (24 atoms, 45 k-points, spin-polarised, 6 steps): 19 s on 16 vCPUs (AMD EPYC).", "PBEsol+U single point with band energies, 2 runs (24 atoms, 128 k-points, spin-polarised): 15 s (bands at 6 k-points) and 28 s (bands at 47 k-points) on 16 vCPUs (AMD EPYC).", "PBEsol+U DFPT Γ-point phonons, permittivity and Born charges with their ground state (24 atoms, 45 k-points, further k-points of its own for the field's response, spin-polarised): 3.4 min on 16 vCPUs (Intel Xeon).", "Together these used 11 vCPU-hours."]}}